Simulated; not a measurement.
{"formula": "Ag2Ga7", "space_group": "P-31m", "property": "electric field gradients and quadrupole couplings", "method": {"name": "r²SCAN", "program": "dft", "known_error": "In our tests on 74 crystals, 83 quadrupole couplings of various elements lay typically 10% from the measured ones, and within 25% four times in five, though small ones can be far off."}, "notes": ["The gradients are for atoms at rest. Vzz is the tensor's principal value of largest size. A coupling is the size of eQVzz/h, for the isotope's tabulated quadrupole moment Q (Stone, IAEA, INDC(NDS)-0833, 2021). A site's number counts its element's sites in the structure's order."], "caution": "Some of these results are doubtful; see the notes after them.", "structure": {"cell": {"a": 5.273, "c": 6.514}, "sites": [["Ag", "2c", "1/3", "2/3", 0], ["Ga", "1a", 0, 0, 0], ["Ga", "6k", 0.335, 0, 0.3352]], "relaxed_in": "r²SCAN", "starting_structure": "a calculated one from the Alexandria database"}, "values": {"sites": {"Ag": {"Vzz_1e21_V_per_m2": -2.7, "asymmetry": 0.0}, "Ga1": {"Vzz_1e21_V_per_m2": -3.03, "asymmetry": 0.0, "Vzz_axis": "along c", "isotope": "69Ga", "quadrupole_coupling_size_MHz": 12.5, "highest_NQR_line_MHz": 6.26}, "Ga2": {"Vzz_1e21_V_per_m2": -4.23, "asymmetry": 0.07, "Vzz_axis": "at 44° to its shortest bond (to Ga)", "isotope": "69Ga", "quadrupole_coupling_size_MHz": 17.5, "highest_NQR_line_MHz": 8.74}}}, "ground_state": {"method": "r²SCAN", "program": "dft", "energy_above_hull_meV_per_atom": 106, "magnetic_order": "none"}, "notes_on_the_results": {"notes": ["By Löwdin's projections, Ga1's p orbital along the axis of Vzz holds 0.67 electrons, and the two across it 0.71 each on average; Ga2's p orbital along the axis of Vzz holds 0.74 electrons, and the two across it 0.60 each on average. These counts move charge from anions to cations, so they compare only between sites with like neighbours, and to about 0.03 electron. In our tests an imbalance of under 0.2 electron followed the gradient poorly.", "At Ag, a coarser mesh of k-points may change the gradient by up to a quarter, or by 0.04 × 10²¹ V/m² where it is small."]}, "run_times": {"this_property": ["r²SCAN single point with electric field gradients, 2 runs (9 atoms): 8 s (1,440 k-points) and 16 s (3,328 k-points) on 16 vCPUs (AMD EPYC).", "r²SCAN single point (9 atoms, 648 k-points): 30 s on 4 vCPUs (AMD EPYC).", "Together these used 8.4 vCPU-minutes."]}}